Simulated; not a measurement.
{"formula": "SrNH", "space_group": "Pnma", "property": "point defect", "of": {"defect": "N vacancy"}, "method": {"name": "r²SCAN supercell at one k-point, searched from several starting structures in PBEsol, corrected for its size, and set against HSE06's band edges", "program": "VASP 6.6.1, with our DFT code for the band edges and the permittivity, and pydefect 0.10.1 for the correction", "known_error": "Seven anion vacancies' levels were 0.6 eV from measured ones on average; formation energies were 0.5 eV off for Schottky and Frenkel pairs, nearly all in halides, and a like calculation of neutral oxygen vacancies was 0.8 eV off."}, "notes": ["Charges from +3 to +1 were calculated, in a supercell of 72 atoms whose images lie 10.2 Å apart. There, at one mean-value k-point, away from Γ, VASP relaxed four defect structures with PBEsol, and then, with r²SCAN, the best at each charge that the defect held. A relaxation stops, often at its first step in the second functional, once it is predicted to gain under 4 meV more in the first or 8 meV in the second, and that gain is counted. One that runs out of steps may have up to 50 meV left. The size correction (after Kumagai and Oba) uses a static permittivity of 18 to 45 by axis.", "The remaining notes are on the crystal's structure and ground state.", "The gap in r²SCAN is typically 20 to 30% too narrow, by our tests."], "caution": "Some of these results are doubtful; see the notes after them.", "values": {"host_band_gap_eV": 3.17, "stable_charges": [1, 0], "further_charges_may_be_stable": true, "transition_levels": [{"charges": "+1/0", "above_valence_band_eV": null, "below_conduction_band_eV": null}], "formation_energy_with_fermi_level_at_valence_band_top_eV": {"+1": -1.89, "0": null}, "formation_energy_with_fermi_level_in_mid_gap_eV": -0.31, "growth_for_these_energies": {"favours_the_defect": "most", "chemical_potentials_from_elements_at_0_K_eV": {"N": -1.15}, "in_equilibrium_with": ["H₂ gas at 1000 K and 1 bar", "solid Sr₂NH from the Materials Project"]}, "opposite_growth": {"chemical_potentials_from_elements_at_0_K_eV": {"N": -1.03}, "in_equilibrium_with": ["N₂ gas at 1000 K and 1 bar"], "adds_to_formation_energy_eV": 0.12}}, "structure": {"cell": {"a": 7.535, "b": 3.945, "c": 5.6}, "sites": [["Sr", "4c", 0.1472, 0.25, 0.1918], ["N", "4c", 0.1156, 0.25, 0.7371], ["H", "4c", 0.018, 0.25, 0.6084]], "relaxed_in": "r²SCAN", "starting_structure": "a calculated one from the Materials Project"}, "ground_state": {"method": "r²SCAN", "program": "our DFT code", "energy_above_hull_meV_per_atom": 0, "magnetic_order": "none"}, "notes_on_the_results": {"notes": ["Aligned by the mean electrostatic potential, HSE06's valence-band top lies 0.55 eV below r²SCAN's, and its conduction-band bottom 0.23 eV above r²SCAN's, whose gap is 2.38 eV with the supercell's settings. Unless it is said below, a deep level stays put while those edges move, so its depth changes by that edge's shift.", "The level (+1/0) isn't settled: at a charge of 0, the search for a trapped electron found only one that has at most a quarter of its orbital on any one atom, and whose depth this method can't give. It isn't known whether the defect can turn negative.", "At a charge of +1, one H atom nearby moves 1.1 Å, into the empty site, and then has 6 Sr at 2.75 to 3.04 Å and 3 H at 2.98 to 3.09 Å.", "These further numbers aren't settled. At a charge of 0 the search for a trapped electron found one that is bound by 0.09 eV, but only 12% of it lies on its leading atom. The distortion that traps the electron costs 0.95 eV, so that its light would peak at 2.13 eV.", "These numbers aren't settled, and are only for information. With the Fermi level at the valence-band top, the formation energy came out at 1.27 eV or less at a charge of 0. A bound isn't a run's energy, but that of the next charge with a weakly bound carrier added.", "H₂ and N₂ are taken as no richer than at 1000 K and 1 bar, and all else is at 0 K. With the Fermi level less than 1.89 eV above the valence-band top its energy is below zero, so it would form until it had pushed the Fermi level back.", "At a charge of +1 it has in effect become H on N's site beside a vacancy of H. No barrier to that change was calculated, so a plain vacancy may persist, with other levels. Only the nearest neighbours are listed, so longer bonds may be left out. HSE06 often makes so wide a gap too narrow, by a few tenths of an eV or, in the widest, by over 2 eV, so levels may lie further from one edge or both than is given, and one just inside the true gap may be missed. The edges' error also passes into the formation energies of charged states, and of those with a shallow or localised carrier.", "The remaining notes are on the crystal's structure and ground state.", "Learned potentials relaxed some other structures of this formula and put them higher, and DFT didn't calculate them, so one may still be lower."]}, "run_times": {"this_property": ["Our DFT code, r²SCAN single point (12 atoms, 48 k-points): 6 s on 4 vCPUs (Intel Xeon).", "Our DFT code, HSE06 single point with band energies (12 atoms, 64 k-points, bands at 1 k-point): 32 s on 16 vCPUs (AMD EPYC).", "Our DFT code, r²SCAN single point with band energies (12 atoms, 108 k-points, bands at 4 k-points): 8 s on 4 vCPUs (Intel Xeon).", "Our DFT code, r²SCAN DFPT Γ-point phonons, permittivity and Born charges with their ground state (12 atoms, 96 k-points, further k-points of its own for the field's response): 24 s on 16 vCPUs (AMD EPYC).", "pydefect, finite-size charge corrections, 8 runs: 2 to 5 s each on 4 vCPUs, summing to 22 s.", "Its runs, timed or not, include those on the perfect crystal, and any on an element, but not those behind its hull of competing phases."]}}